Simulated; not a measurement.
{"formula": "ZnS2", "space_group": "Pa-3", "property": "relaxed structure and ground state", "method": {"name": "r²SCAN0", "program": "dft", "in_general": "The crystal is relaxed with density functional theory in a plane-wave PAW code, using r²SCAN0, a hybrid of r²SCAN with a quarter of exact exchange, with spin. DFT starts from a learned potential's guess (PET-MAD or PET-OMat) where that lies near the starting structure, and from the starting structure too where the guess goes far. A few collinear magnetic orders are tried wherever a moment survives, and the relaxation keeps the starting symmetry unless such an order lowers it. All this is at 0 K, for perfectly ordered crystals, without zero-point energy, spin–orbit coupling, a Hubbard U or long-range dispersion forces. Here r²SCAN relaxes each crystal first and searches its magnetic orders. r²SCAN0 then relaxes it again on a coarser k-mesh, and its energy is corrected to the usual mesh by the change that r²SCAN shows between the two. In HSE06, where we tested it, that leaves an error of about 2 meV per atom in an insulator, and up to 20 in a metal. Where both functionals give a crystal no moments and a gap of over 0.15 eV, and r²SCAN shows that the coarser mesh displaces its structure, that is corrected in the same way.", "caveats": ["Here k is in the reciprocal axes of the conventional cell. r²SCAN0 is meant for wide gaps. In our tests, those that it put under 5 eV were 0.8 eV too wide on average."]}, "structure": {"cell": {"a": 5.941}, "sites": [["Zn", "4a", 0, 0, 0], ["S", "8c", 0.4001, 0.4001, 0.4001]], "relaxed_in": "r²SCAN0", "starting_structure": "a calculated one from the Materials Project", "before_relaxation": {"space_group": "Pa-3", "cell": {"a": 5.945}, "sites": [["Zn", "4a", 0, 0, 0], ["S", "8c", 0.3998, 0.3998, 0.3998]]}}, "values": {"volume_Å3_per_atom": 17.47, "density_g_per_cm3": 4.1, "formation_energy_eV_per_atom": -0.589, "band_gap_eV": 3.48, "least_direct_gap_eV": 3.82, "magnetic_order": "none"}, "notes_on_the_results": {"notes": ["Relaxed ZnS₂: space group Pa-3, 12 atoms in the primitive cell, 17.47 Å³ per atom, 4.10 g/cm³", "Neighbours: Zn has 6 S at 2.52 Å [ZnS₆ octahedron, angles 87 to 93°]. S has 1 S at 2.06 Å and 3 Zn at 2.52 Å.", "Formation energy: −0.589 eV per atom, from hcp Zn (space group P6_3/mmc) and orthorhombic S₈ (space group Fddd).", "Magnetism: no moments.", "r²SCAN had relaxed the crystal to 17.55 Å³ per atom.", "Band gap (r²SCAN0): 3.48 eV, indirect, from Γ to a point near k = (0.23, 0.23, 0.23). The least direct gap is 3.82 eV, at Γ. On this structure r²SCAN's gap is 1.83 eV, and its least direct gap is 2.07 eV. Here k is in the reciprocal axes of the conventional cell. r²SCAN0 is meant for wide gaps. In our tests, those that it put under 5 eV were 0.8 eV too wide on average."]}, "run_times": {"this_calculation": ["r²SCAN single point, 4 runs (12 atoms): from 3 s (32 k-points) to 7 s (54 k-points, spin-polarised) on 4 vCPUs (AMD EPYC), summing to 20 s.", "r²SCAN relaxation (12 atoms, 54 k-points, 5 steps): 10 s on 4 vCPUs (AMD EPYC).", "r²SCAN0 relaxation (12 atoms, 32 k-points, 4 steps): 33 s on 16 vCPUs (Intel Xeon).", "r²SCAN single point with band energies, 2 runs (12 atoms, 54 k-points): 4 s (bands at 9 k-points) and 6 s (bands at 32 k-points) on 4 vCPUs (AMD EPYC).", "r²SCAN0 single point with band energies (12 atoms, 54 k-points, bands at 1 k-point): 31 s on 16 vCPUs (Intel Xeon).", "Together these used 20 vCPU-minutes."]}}